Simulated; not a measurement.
{"formula": "YNiGe3", "space_group": "Cmmm", "property": "sound speeds, the Debye temperature, and rough estimates of the thermal conductivity", "method": {"name": "Christoffel's equation for sound, starting from the crystal as relaxed in PBEsol", "program": "dft", "run_in": "PBEsol", "by_quantity": ["Debye temperature, longitudinal speed of sound, transverse speed of sound: PBEsol, from the elastic constants"], "in_general": "The elastic constants, from strained cells in the ground state's own method, give the speeds and the Debye temperature. Cahill's model gives the conductivity of a glass, and Slack's formula a rough one for the crystal, with no scattering calculated and the anharmonicity guessed from Poisson's ratio. In our test on 51 measured crystals, with r²SCAN's elastic constants, Slack's was typically off by a factor of 2.6, either way. The ground state's own program gives the stresses. Our own scripts fit the elastic constants to them, and apply the published formulas."}, "caution": "Some of these results are doubtful; see the notes after them.", "structure": {"cell": {"a": 4.052, "b": 21.427, "c": 4.035}, "sites": [["Y", "4i", 0, 0.169, 0], ["Ni", "4j", 0, 0.3893, 0.5], ["Ge", "4i", 0, 0.4427, 0], ["Ge", "4j", 0, 0.0575, 0.5], ["Ge", "4j", 0, 0.2834, 0.5]], "relaxed_in": "PBEsol", "starting_structure": "a calculated one from the Materials Project"}, "values": {"longitudinal_sound_speed_of_a_polycrystal_in_km/s": 5.36, "shear_sound_speed_of_a_polycrystal_in_km/s": 3.14, "Debye_mean_of_the_sound_speeds_in_km/s": 3.47, "highest_sound_speed_in_any_direction_in_km/s": 6.11, "lowest_sound_speed_in_any_direction_in_km/s": 2.85, "acoustic_impedance_of_a_polycrystal_in_MRayl": 37.1, "Debye_temperature_from_the_elastic_constants_in_K": 398, "least_lattice_thermal_conductivity_at_300_K_by_Cahill's_model_in_W/(m_K)": 0.86, "lattice_thermal_conductivity_at_300_K_by_Slack's_formula_in_W/(m_K)": null}, "notes_on_the_results": {"notes": ["Sound, from the elastic constants by the DFT code's PBEsol: in a polycrystal 5.36 km/s lengthwise and 3.14 in shear, from a bulk modulus of 108 GPa, a shear modulus of 68.2 GPa and a density of 6.93 g/cm³. Its acoustic impedance is 37.1 MRayl.", "The three waves' speeds in km/s are 5.27, 3.25 and 3.02 along a; 6.11, 3.25 and 2.85 along b; 5.13, 3.02 and 2.85 along c. Over all directions they range from 2.85 to 6.11.", "Debye temperature: 398 K, from a mean speed of 3.47 km/s, which is over the single crystal's directions and weights the slowest waves most.", "Cahill's model gives 0.86 W/(m K) at 300 K for the conductivity that its lattice would have as a glass, which is roughly the least that it could have.", "In PBEsol it is a metal, whose electrons carry and scatter heat, so Slack's estimate is left out.", "A strain moves atoms by up to 0.11 Å, so a constant may depend on the strain's size."]}, "run_times": {"this_calculation": ["PBEsol relaxation in a fixed cell for the elastic constants, 15 runs (10 atoms, 16×16×16 k-mesh): from 1.8 min (5 steps) to 16 min (9 steps) on 16 vCPUs, summing to 75 min.", "PBEsol single point for the elastic constants (10 atoms, 16×16×16 k-mesh): 23 s on 16 vCPUs (AMD EPYC).", "Together these used 20 vCPU-hours."]}}